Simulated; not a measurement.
{"material": "amorphous Sc₀.₆Si₀.₄O₁.₀₃N₀.₄₄ on SiGe₃", "family": "amorphous insulators on silicon, germanium and other cubic channels", "design": {"channel": "SiGe3", "host": "Sc", "guest": "Si", "share": 0.4, "nitrogen": 0.3}, "what": "one cell of amorphous Sc₀.₆Si₀.₄O₁.₀₃N₀.₄₄", "formula": "Sc27N19O48Si18", "method": "Quenched from the melt with the learned potential PET-MAD, which also gave the vibrations, and relaxed with its cell in r²SCAN (our DFT code). The gap with vibrations is from one snapshot, so its difference from the gap at rest is noisy. A gap is at Γ. It passes over one filled level for every 20 anions, and up to as many empty ones that are spread over fewer than ten atoms. The optical permittivity is from r²SCAN in VASP.", "check_against_measurements": {"summary": "This method failed its check, against internal photoemission from one group on 12 channels and photoemission from seven groups on silicon. Between channels, a change in the insulator's conduction edge over the channel's valence edge was 0.68 eV off (root mean square), where 0.5 was allowed and predicting no change gives 0.70. A change of insulator was 0.69 eV off for electrons, against 0.64, and 0.87 for holes, against 0.92. Without silica, both were about twice as far off as predicting no change. Against internal photoemission, the conduction edges of insulators other than silica lay 0.5 eV too low on silicon, on average, and 0.5 eV too high on germanium. Barriers for holes were 0.7 eV too high on average, and Al₂O₃'s and HfO₂'s on silicon 0.9 to 2.3 eV too high. Nine of the alloy channels weren't compared, SiGe among them. The channel's gap, which the barrier for electrons subtracts, is unchecked, as are the density, the permittivity and the bonds.", "properties": {}}, "caveats": ["By our own rule, a cell is partly crystallised if its cations' strongest Bragg peak is over half a perfect crystal's. Glassy ones have 0.15 to 0.4 of it, and some lie between.", "The hybrid's gaps of these glasses can miss those of real films by about 2 eV either way. Silica's is 9.9 eV against a measured 8.9 (Afanas'ev and Stesmans, 2000)."], "quench_ps": 14.7, "partly_crystallised": false, "density_g_cm3": 3.202, "optical_permittivity_zz": 3.858, "gap_ev": {"r2scan": 3.49, "hse06": 4.498, "dielectric_dependent_pbe0": 5.331, "dielectric_dependent_pbe0_with_vibrations": 5.19}, "cations": {"Sc": {"anions_around": 5.778, "median_bond_angstrom": 2.169}, "Si": {"anions_around": 4.0, "median_bond_angstrom": 1.672}}, "largest_force_left_ev_angstrom": 0.054, "structure_from_learned_potential": {"lattice_angstrom": [[11.293, 0.0, 0.0], [0.0, 11.293, 0.0], [0.0, 0.0, 11.293]], "sites_fractional": [["N", 0.6289, 0.8018, 0.083], ["O", 0.586, 0.3188, 0.2311], ["Si", 0.3346, 0.3512, 0.7738], ["Sc", 0.9513, 0.6571, 0.3002], ["Sc", 0.3604, 0.0948, 0.7323], ["O", 0.5356, 0.8081, 0.342], ["N", 0.0492, 0.2623, 0.2835], ["Sc", 0.2615, 0.2019, 0.2451], ["Sc", 0.463, 0.6552, 0.2947], ["O", 0.3616, 0.6234, 0.4353], ["Sc", 0.8989, 0.5161, 0.0505], ["O", 0.4083, 0.9404, 0.0456], ["Si", 0.6806, 0.3005, 0.6], ["Sc", 0.6617, 0.8796, 0.4549], ["Sc", 0.9996, 0.1292, 0.1027], ["Sc", 0.2285, 0.2374, 0.5216], ["Si", 0.0857, 0.4994, 0.5105], ["O", 0.3711, 0.7981, 0.8608], ["Sc", 0.704, 0.2292, 0.0972], ["O", 0.2665, 0.2506, 0.6943], ["O", 0.7009, 0.4397, 0.6269], ["O", 0.7391, 0.6019, 0.9834], ["Si", 0.5782, 0.1955, 0.818], ["Sc", 0.8922, 0.7509, 0.5671], ["O", 0.9786, 0.4926, 0.2103], ["O", 0.6125, 0.0502, 0.1273], ["O", 0.4585, 0.2736, 0.7861], ["Sc", 0.8035, 0.7345, 0.8727], ["O", 0.6034, 0.5657, 0.1782], ["O", 0.0288, 0.4401, 0.9516], ["O", 0.7947, 0.1856, 0.2535], ["N", 0.5338, 0.0469, 0.8326], ["O", 0.8478, 0.8951, 0.9462], ["O", 0.3726, 0.2319, 0.0958], ["Si", 0.9064, 0.0223, 0.9062], ["Si", 0.7774, 0.0871, 0.3556], ["Sc", 0.719, 0.5502, 0.4947], ["O", 0.9542, 0.3711, 0.7014], ["N", 0.9566, 0.972, 0.1714], ["N", 0.3403, 0.3126, 0.372], ["N", 0.0408, 0.1967, 0.5448], ["Sc", 0.2471, 0.9342, 0.9227], ["O", 0.8171, 0.6698, 0.1792], ["O", 0.8338, 0.1094, 0.0069], ["N", 0.3023, 0.1118, 0.9109], ["O", 0.6499, 0.0878, 0.4186], ["Si", 0.605, 0.7639, 0.6601], ["Sc", 0.5243, 0.8586, 0.9134], ["Si", 0.104, 0.7096, 0.9174], ["O", 0.0424, 0.0441, 0.9431], ["Si", 0.9317, 0.9324, 0.3104], ["O", 0.8696, 0.0412, 0.7695], ["O", 0.3603, 0.0959, 0.531], ["N", 0.0457, 0.8761, 0.5988], ["O", 0.8762, 0.6138, 0.4542], ["Sc", 0.9933, 0.5294, 0.768], ["Sc", 0.3316, 0.6514, 0.7559], ["N", 0.9665, 0.8143, 0.3866], ["Sc", 0.1409, 0.4487, 0.2554], ["O", 0.204, 0.4201, 0.5289], ["N", 0.2049, 0.5337, 0.1025], ["Si", 0.6919, 0.6669, 0.1063], ["N", 0.2929, 0.8769, 0.4165], ["O", 0.3583, 0.7166, 0.1721], ["O", 0.3995, 0.0672, 0.3018], ["N", 0.2638, 0.3646, 0.9105], ["N", 0.6581, 0.8166, 0.7895], ["O", 0.1304, 0.7226, 0.2434], ["O", 0.363, 0.4701, 0.7], ["O", 0.0569, 0.5889, 0.6149], ["Sc", 0.1477, 0.7754, 0.437], ["Sc", 0.688, 0.0009, 0.7136], ["Sc", 0.5031, 0.2124, 0.3767], ["Si", 0.9424, 0.3079, 0.5755], ["N", 0.6953, 0.7231, 0.5467], ["O", 0.8753, 0.6626, 0.7337], ["Sc", 0.3964, 0.7806, 0.527], ["Si", 0.1718, 0.4793, 0.9615], ["O", 0.4893, 0.6782, 0.6645], ["Sc", 0.7742, 0.9454, 0.1063], ["O", 0.5592, 0.3017, 0.516], ["Sc", 0.9487, 0.0245, 0.5995], ["O", 0.5459, 0.892, 0.5957], ["O", 0.1107, 0.5724, 0.3897], ["O", 0.9751, 0.4093, 0.4739], ["Sc", 0.4691, 0.1057, 0.0096], ["Si", 0.1613, 0.8521, 0.6869], ["O", 0.1563, 0.2227, 0.0829], ["Sc", 0.504, 0.9099, 0.1896], ["O", 0.7921, 0.939, 0.5736], ["N", 0.6728, 0.1957, 0.7067], ["Si", 0.3078, 0.0209, 0.4132], ["O", 0.8093, 0.2621, 0.5302], ["O", 0.6033, 0.2364, 0.9547], ["O", 0.8177, 0.3636, 0.1052], ["O", 0.181, 0.7704, 0.0259], ["Si", 0.0445, 0.1567, 0.394], ["O", 0.9705, 0.6698, 0.9533], ["O", 0.542, 0.5061, 0.3818], ["O", 0.7699, 0.9429, 0.3027], ["Sc", 0.8854, 0.3508, 0.2762], ["Si", 0.6214, 0.4508, 0.273], ["Sc", 0.3909, 0.4558, 0.4946], ["N", 0.1737, 0.591, 0.8566], ["N", 0.2508, 0.7479, 0.6284], ["O", 0.2395, 0.9677, 0.7335], ["Si", 0.2212, 0.6843, 0.1409], ["O", 0.7498, 0.4538, 0.3344], ["N", 0.9235, 0.0602, 0.4023], ["N", 0.1819, 0.0976, 0.3805], ["O", 0.1099, 0.8219, 0.8265], ["Si", 0.267, 0.2324, 0.9906]]}, "structure_after_r2scan": {"lattice_angstrom": [[11.173, -0.094, -0.083], [-0.094, 11.253, -0.161], [-0.083, -0.161, 11.36]], "sites_fractional": [["N", 0.6299, 0.7964, 0.0788], ["O", 0.5988, 0.3223, 0.2338], ["Si", 0.3342, 0.3514, 0.7745], ["Sc", 0.9139, 0.6295, 0.3322], ["Sc", 0.3611, 0.0961, 0.7276], ["O", 0.5287, 0.8031, 0.3402], ["N", 0.0424, 0.2346, 0.2751], ["Sc", 0.2504, 0.212, 0.2428], ["Sc", 0.469, 0.6505, 0.2756], ["O", 0.3456, 0.6044, 0.3915], ["Sc", 0.9122, 0.5227, 0.0655], ["O", 0.4023, 0.9452, 0.0375], ["Si", 0.6804, 0.2992, 0.6036], ["Sc", 0.6518, 0.883, 0.4546], ["Sc", 0.0024, 0.121, 0.1135], ["Sc", 0.233, 0.2383, 0.5172], ["Si", 0.089, 0.5015, 0.52], ["O", 0.3689, 0.7902, 0.8501], ["Sc", 0.7132, 0.2313, 0.0988], ["O", 0.2632, 0.2502, 0.6917], ["O", 0.6997, 0.4376, 0.6435], ["O", 0.7434, 0.5947, 0.9817], ["Si", 0.5797, 0.198, 0.8189], ["Sc", 0.8739, 0.7599, 0.5815], ["O", 0.0006, 0.4996, 0.2273], ["O", 0.6126, 0.0512, 0.1227], ["O", 0.4597, 0.275, 0.7854], ["Sc", 0.7974, 0.7283, 0.8716], ["O", 0.6064, 0.5614, 0.1736], ["O", 0.0391, 0.4451, 0.9648], ["O", 0.7933, 0.186, 0.259], ["N", 0.5335, 0.0483, 0.8324], ["O", 0.8392, 0.8955, 0.9387], ["O", 0.3716, 0.2339, 0.0992], ["Si", 0.9107, 0.019, 0.9085], ["Si", 0.7748, 0.0849, 0.3547], ["Sc", 0.7085, 0.5449, 0.5111], ["O", 0.9474, 0.361, 0.7046], ["N", 0.9461, 0.9612, 0.1729], ["N", 0.3523, 0.3077, 0.3718], ["N", 0.0408, 0.1962, 0.5397], ["Sc", 0.2355, 0.9475, 0.9187], ["O", 0.8185, 0.6623, 0.1802], ["O", 0.8434, 0.1097, 0.0096], ["N", 0.3031, 0.1178, 0.9061], ["O", 0.649, 0.0857, 0.4214], ["Si", 0.59, 0.7613, 0.6524], ["Sc", 0.5174, 0.8563, 0.9088], ["Si", 0.104, 0.7134, 0.9171], ["O", 0.0501, 0.0275, 0.9481], ["Si", 0.9149, 0.9194, 0.3079], ["O", 0.8746, 0.0449, 0.7737], ["O", 0.3628, 0.0971, 0.5298], ["N", 0.0388, 0.8813, 0.5971], ["O", 0.872, 0.6043, 0.4981], ["Sc", 0.9883, 0.5192, 0.7809], ["Sc", 0.3191, 0.6476, 0.7428], ["N", 0.9457, 0.8008, 0.3828], ["Sc", 0.1789, 0.5339, 0.2804], ["O", 0.2086, 0.4257, 0.4951], ["N", 0.2317, 0.55, 0.1014], ["Si", 0.6947, 0.6628, 0.1014], ["N", 0.2878, 0.8771, 0.4113], ["O", 0.3769, 0.7465, 0.1586], ["O", 0.4059, 0.0599, 0.2999], ["N", 0.269, 0.3679, 0.9125], ["N", 0.6496, 0.8098, 0.7829], ["O", 0.1625, 0.7099, 0.2496], ["O", 0.3574, 0.4675, 0.6985], ["O", 0.0856, 0.554, 0.6488], ["Sc", 0.1295, 0.7902, 0.4401], ["Sc", 0.6882, 0.9997, 0.7208], ["Sc", 0.5115, 0.2109, 0.3679], ["Si", 0.9425, 0.3066, 0.5739], ["N", 0.6846, 0.7242, 0.5416], ["O", 0.8792, 0.6629, 0.7358], ["Sc", 0.3866, 0.7719, 0.508], ["Si", 0.184, 0.4862, 0.9671], ["O", 0.4774, 0.6664, 0.6415], ["Sc", 0.7662, 0.9429, 0.1017], ["O", 0.5641, 0.3074, 0.5112], ["Sc", 0.9445, 0.0313, 0.6024], ["O", 0.5304, 0.8863, 0.5908], ["O", 0.0896, 0.6051, 0.4235], ["O", 0.9789, 0.4083, 0.4753], ["Sc", 0.4707, 0.1091, 0.0101], ["Si", 0.1568, 0.8515, 0.6837], ["O", 0.1537, 0.2212, 0.0765], ["Sc", 0.4903, 0.9061, 0.1863], ["O", 0.7851, 0.9408, 0.579], ["N", 0.6706, 0.1928, 0.7048], ["Si", 0.3118, 0.0207, 0.4094], ["O", 0.8065, 0.2634, 0.528], ["O", 0.6099, 0.2401, 0.9551], ["O", 0.8307, 0.3666, 0.1142], ["O", 0.1784, 0.7847, 0.0273], ["Si", 0.0425, 0.144, 0.3923], ["O", 0.9705, 0.6717, 0.9543], ["O", 0.5529, 0.5121, 0.3803], ["O", 0.7566, 0.9392, 0.2988], ["Sc", 0.9053, 0.3509, 0.2797], ["Si", 0.6352, 0.4564, 0.2734], ["Sc", 0.3989, 0.4515, 0.4804], ["N", 0.1783, 0.595, 0.8649], ["N", 0.2408, 0.7484, 0.6142], ["O", 0.2365, 0.9678, 0.7331], ["Si", 0.2399, 0.7017, 0.1297], ["O", 0.7669, 0.4731, 0.3343], ["N", 0.9183, 0.0487, 0.4038], ["N", 0.1855, 0.0972, 0.3787], ["O", 0.1074, 0.8171, 0.8198], ["Si", 0.2676, 0.2365, 0.9906]]}, "run_times": ["r²SCAN and HSE06 on the channel's crystal in our DFT code (8 atoms): 227 s on 16 vCPUs (AMD EPYC).", "melt, quench and vibrations of the glass with PET-MAD, 6 runs (112 atoms): 1,580 to 2,376 s each on 4 vCPUs (AMD EPYC, Intel Xeon).", "r²SCAN relaxation of the glass in our DFT code, 6 runs (112 atoms): 109 to 357 s each on 16 vCPUs (AMD EPYC, Intel Xeon).", "levels of the glass in our DFT code, once with HSE06 and twice with dielectric-dependent PBE0, 6 runs (112 atoms): 243 to 431 s each on 16 vCPUs (AMD EPYC, Intel Xeon).", "melt and quench of the insulator on the channel with PET-MAD, 10 runs (238 atoms): 592 to 5,732 s each on 16 vCPUs (AMD EPYC, Intel Xeon).", "r²SCAN relaxation of the stack in our DFT code, 10 runs (238 atoms): 177 to 465 s each on 16 vCPUs (AMD EPYC, Intel Xeon)."]}